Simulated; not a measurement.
{"formula": "PdTiO4", "space_group": "I4_1md", "property": "point defect", "of": {"defect": "interstitial Ti"}, "method": {"name": "HSE06 supercell at one k-point, with the atoms held where r²SCAN left them after a search in PBEsol, and corrected for its size", "program": "VASP 6.6.1, with our DFT code for the band gap and the permittivities, and pydefect 0.10.1 for the correction"}, "notes": ["Charges from +4 to +2 were calculated, in a supercell of 96 atoms whose images lie 11.0 Å apart. There, at one mean-value k-point, away from Γ, VASP relaxed nine defect structures with PBEsol, and then, with r²SCAN, the best at each charge that the defect held. A relaxation stops, often at its first step in the second functional, once it is predicted to gain under 4 meV more in the first or 8 meV in the second, and that gain is counted. One that runs out of steps may have up to 50 meV left. The size correction (after Kumagai and Oba) uses a static permittivity of 30 to 51 by axis.", "VASP then ran HSE06 on four of the defect's structures and on the perfect cell, with the atoms held. Those are the states that were stable in r²SCAN or might become so, with any other spin that lay lowest in PBEsol but that neither of the two could hold, and the hybrid hasn't tested any other charge. The valence-band top is the perfect cell's highest level, moved by r²SCAN's step from its k-point to the true top, and the gap of 2.2 eV is HSE06's by our DFT code.", "Each charge's spin was chosen at a k-point that splits degenerate levels, and in PBEsol unless another came close there, so a higher one may be the true one. Only its likeliest places were calculated, so a lower one may have been missed. Only the nearest neighbours are listed, so longer bonds may be left out."], "caution": "Some of these results are doubtful; see the notes after them.", "values": {"host_band_gap_eV": 2.16, "stable_charges": null, "transition_levels": [{"charges": "+4/+2", "above_valence_band_eV": 1.33, "below_conduction_band_eV": 0.82}, {"charges": "+2/+1", "above_valence_band_eV": null, "below_conduction_band_eV": null}, {"charges": "+1/0", "above_valence_band_eV": null, "below_conduction_band_eV": null}]}, "structure": {"cell": {"a": 6.477, "c": 6.044}, "sites": [["Pd", "4a", 0, 0, 0], ["Ti", "4a", 0, 0, 0.4919], ["O", "8b", 0, 0.305, 0.5038], ["O", "8b", 0, 0.306, 0.99]], "relaxed_in": "r²SCAN", "starting_structure": "a calculated one from the Alexandria database"}, "ground_state": {"method": "r²SCAN", "program": "our DFT code", "energy_above_hull_meV_per_atom": 27, "magnetic_order": "none"}, "notes_on_the_results": {"notes": ["The study in r²SCAN has these doubts. Whether a charge more negative than +2 is stable isn't known, since that turns on an energy that this method can't give. The hybrid ran only on its structures, so a level beside a charge of +1 and 0 isn't settled here either.", "As the Fermi level rises through the gap, the defect's charge seems to go from +4 to +2, then +1, then 0. (+4/+2) lies 1.33 eV above the valence-band top and 0.82 eV below the conduction-band bottom. It takes more than one electron at once, but there the charge +3 lies 0.09 eV higher, so near that a negative U isn't shown. (+2/+1) isn't settled: at a charge of +1, its electron might trap itself in so polar a crystal, and no distortion that would trap it was calculated. (+1/0) isn't settled: at a charge of +1, its electron might trap itself in so polar a crystal, and no distortion that would trap it was calculated. It isn't known whether the defect can turn negative.", "Counting from the valence-band top, the study from r²SCAN's energies, in the same gap, has (+4/+2) at 1.42 eV; (+2/+1) not settled; (+1/0) not settled. Not all of that study's levels are settled.", "At a charge of +4, it has 6 O at 1.87 to 2.07 Å. At a charge of +2, it has 4 O at 1.83 to 1.94 Å, and one Pd atom has moved 1.1 Å away from it.", "Where Ti has a partly filled d or f shell, its levels are less sure, since its structures and spins come from semilocal functionals, and a hybrid too can misplace such a shell. Not every starting structure settled in the search for a distortion that traps an electron at a charge of +4, so a lower state at a charge of +3 may have been missed.", "The remaining notes are on the crystal's structure and ground state.", "In our tests on compounds of Rh, Ir, Pd, Pt or Au with oxygen or a halogen, so narrow a gap in r²SCAN was typically 45 to 65% narrower than HSE06's, which may itself be too wide."], "on_the_method": {"known_error": "This sort of defect wasn't checked systematically, but donors' levels deeper than 0.1 eV were 0.3 eV from measured ones on average, and anion vacancies' 0.5 eV."}}, "run_times": {"this_property": ["Our DFT code, r²SCAN single point (12 atoms, 72 k-points): 9 s on 4 vCPUs (Intel Xeon).", "Our DFT code, HSE06 single point with band energies (12 atoms, 5×5×5 k-mesh, bands at 5 k-points): 54 s on 16 vCPUs (Intel Xeon).", "Our DFT code, r²SCAN single point with band energies (12 atoms, 192 k-points, bands at 4 k-points): 11 s on 4 vCPUs (Intel Xeon).", "Our DFT code, r²SCAN DFPT Γ-point phonons, permittivity and Born charges with their ground state (12 atoms, 192 k-points, further k-points of its own for the field's response): 56 s on 16 vCPUs (Intel Xeon).", "pydefect, finite-size charge corrections, 19 runs: 2 to 3 s each on 4 vCPUs, summing to 43 s.", "Its runs, timed or not, include those on the perfect crystal, and the semilocal search for the defect's structures."]}}